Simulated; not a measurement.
{"formula": "W2Fe3Al2", "space_group": "R3m", "property": "electric field gradients and quadrupole couplings", "method": {"name": "r²SCAN", "program": "dft", "known_error": "In our tests on 74 crystals, 83 quadrupole couplings of various elements lay typically 10% from the measured ones, and within 25% four times in five, though small ones can be far off."}, "notes": ["The gradients are for atoms at rest. Vzz is the tensor's principal value of largest size. A coupling is the size of eQVzz/h, for the isotope's tabulated quadrupole moment Q (Stone, IAEA, INDC(NDS)-0833, 2021). A site's number counts its element's sites in the structure's order.", "Spin–orbit coupling is left out, which can move the gradients at and beside W. In our tests it moved some heavy elements' by next to nothing, and Bi's in Bi₂Se₃ by over half.", "We haven't compared a gradient at W1 and W2 with measurement, so the known error doesn't cover it.", "The remaining notes are on the crystal's structure and ground state.", "r²SCAN puts the magnetic metals Cr, Fe and Co too low in energy beside many of their compounds, so one that has been made can seem unstable, most of all where that element is among its competing phases.", "The ground state's two gaps alone don't show whether spin–orbit coupling has inverted the bands.", "In an intermetallic compound, boride, carbide or silicide of a transition metal, the gap in r²SCAN can be too wide as well as too narrow.", "With spin–orbit coupling a gap in r²SCAN is usually too narrow, unless the bands are inverted, so it needn't be nearer the real one than the gap without."], "values": {"sites": {"W1": {"Vzz_1e21_V_per_m2": -26.2, "asymmetry": 0.0}, "W2": {"Vzz_1e21_V_per_m2": 24.0, "asymmetry": 0.0}, "Fe1": {"Vzz_1e21_V_per_m2": 1.19, "asymmetry": 0.0}, "Fe2": {"Vzz_1e21_V_per_m2": 0.187, "asymmetry": 0.0}, "Fe3": {"Vzz_1e21_V_per_m2": -1.18, "asymmetry": 0.0}, "Al1": {"Vzz_1e21_V_per_m2": 1.47, "asymmetry": 0.0, "Vzz_axis": "along c (towards a neighbouring Fe)", "isotope": "27Al", "quadrupole_coupling_size_MHz": 5.23, "highest_NQR_line_MHz": 1.57}, "Al2": {"Vzz_1e21_V_per_m2": -1.01, "asymmetry": 0.0, "Vzz_axis": "along c (towards a neighbouring Fe)", "isotope": "27Al", "quadrupole_coupling_size_MHz": 3.58, "highest_NQR_line_MHz": 1.07}}}, "structure": {"cell": {"a": 4.05, "c": 19.638}, "sites": [["W", "3a", 0, 0, 0], ["W", "3a", 0, 0, 0.4923], ["Fe", "3a", 0, 0, 0.1231], ["Fe", "3a", 0, 0, 0.619], ["Fe", "3a", 0, 0, 0.8711], ["Al", "3a", 0, 0, 0.2518], ["Al", "3a", 0, 0, 0.7425]], "relaxed_in": "r²SCAN", "starting_structure": "a calculated one from the Open Quantum Materials Database"}, "ground_state": {"method": "r²SCAN", "program": "dft", "energy_above_hull_meV_per_atom": 201, "magnetic_order": "none"}, "notes_on_the_results": {"notes": ["By Löwdin's projections, Al1's p orbital along the axis of Vzz holds 0.82 electrons, and the two across it 0.90 each on average; Al2's p orbital along the axis of Vzz holds 0.88 electrons, and the two across it 0.84 each on average. These counts move charge from anions to cations, so they compare only between sites with like neighbours, and to about 0.03 electron. In our tests an imbalance of under 0.2 electron followed the gradient poorly."]}, "run_times": {"this_property": ["r²SCAN single point with electric field gradients (7 atoms, 500 k-points): 18 s on 4 vCPUs (Intel Xeon).", "r²SCAN single point (7 atoms, 500 k-points): 22 s on 4 vCPUs (Intel Xeon).", "Together these used 2.7 vCPU-minutes."]}}